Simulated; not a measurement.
{"series": "On fluorides and fluorinated surfaces, Zn(CH₃)₂ hands one CH₃ to a metal atom, and leaves with one of the surface's halogen atoms", "what_changes": "the surface", "about": "These values are gathered from the members' own records, and the series may have further members that aren't given here. A pair of members is compared in the methods that have both. The methods disagree on it if two put it in opposite orders, each by more than any stated margin, and it's otherwise too close to tell if one is within that margin. Signs are counted likewise. A percentage is null where the mean size is within the margin. Agreement between methods doesn't show that they're right.", "quantities": [{"quantity": "the barrier from the lowest earlier minimum on the surface to the saddle, in eV", "methods_and_checks": [{"for": ["GaF₃(01-12) at its fivefold site", "HfF₄(100)", "InF₃(01-12)", "LaF₃(0001)", "MgF₂(110)", "ScF₃(100) at its fivefold site", "ZnF₂(110)", "amorphous AlOF", "amorphous Al₂O₃ with 7.2 F per nm²", "amorphous HfF₄", "amorphous HfO₂ with 6.7 F per nm²", "fluorinated bixbyite In₂O₃(111), with 3.4 F per nm²", "fluorinated monoclinic HfO₂(-111), with 18.3 F per nm²", "fluorinated monoclinic ZrO₂(-111), with 18.0 F per nm²", "fluorinated wurtzite ZnO(10-10), with 11.9 F per nm²", "fluorinated α-Al₂O₃(0001), with 10.2 F per nm²", "fluorinated α-Al₂O₃(0001), with 15.3 F per nm²", "fluorinated β-Ga₂O₃(010), with 11.6 F per nm²", "α-AlF₃(01-12) at its fivefold site", "α-AlF₃(01-12) at its sixfold site", "α-AlF₃(01-12) with one added AlF₃ unit", "β-ZrF₄(-111)", "β-ZrF₄(100)", "β-ZrF₄(100) with one added ZrF₄ unit"], "about": "A model of a step in thermal atomic layer etching. Materials and reagents are varied systematically, so this pair needn't be a known or workable etch. A star marks what is bound to the surface. Each gas is the one written molecule, though some would condense or form dimers, as those of Al and Ga do strongly. Plane-wave PAW DFT on slabs in the DFT code, with no zero-point terms. A learned potential proposed the structures, r²SCAN+rVV10 converged them, and any other method is a single point on those. This sort missed our check against the temperatures at which chlorosilanes begin to exchange Cl for F on fluoride powders, which tests only an order. Over 14 cases, the path's highest point over the free reagent in r²SCAN+rVV10 put 16 of 22 like pairs (73%) in the measured order, where the mark was 75% and chance gives 50%. No other reagent or sort of surface was tested. Si(CH₃)₄, which doesn't react, lay above SiCl₄ on 5 of the 5 fluorides that have both values, where the mark was 5 of 6. No single step's measured barrier was found. RPBE has no dispersion term, so can put a state that dispersion binds, as it does a large adsorbed molecule, far too high. The methods' agreement is therefore also counted without it. A search with twice the effort and another seed led DFT to a highest saddle or a product over 0.1 eV lower in 8 of 28 repeated cases (by up to 1.19 eV), and to another sort of outcome in 3. On bare oxides alone, it found a lower one in 4 of 7. "}, {"for": ["amorphous SiO₂ with 4.1 F per nm²", "α-cristobalite SiO₂(101) with 4.9 F per nm²"], "about": "A model of a step in thermal atomic layer etching. Materials and reagents are varied systematically, so this pair needn't be a known or workable etch. A star marks what is bound to the surface. Each gas is the one written molecule, though some would condense or form dimers, as those of Al and Ga do strongly. Plane-wave PAW DFT on slabs in the DFT code, with no zero-point terms. A learned potential proposed the structures, r²SCAN+rVV10 converged them, and any other method is a single point on those. This sort missed our check against the temperatures at which chlorosilanes begin to exchange Cl for F on fluoride powders, which tests only an order. Over 14 cases, the path's highest point over the free reagent in r²SCAN+rVV10 put 16 of 22 like pairs (73%) in the measured order, where the mark was 75% and chance gives 50%. No other reagent or sort of surface was tested. Si(CH₃)₄, which doesn't react, lay above SiCl₄ on 5 of the 5 fluorides that have both values, where the mark was 5 of 6. No single step's measured barrier was found. RPBE has no dispersion term, so can put a state that dispersion binds, as it does a large adsorbed molecule, far too high. The methods' agreement is therefore also counted without it. A value “on a cluster” is a hybrid's on the slab, corrected to the named method on a cluster that is cut from it, and so isn't independent of that hybrid's. A search with twice the effort and another seed led DFT to a highest saddle or a product over 0.1 eV lower in 8 of 28 repeated cases (by up to 1.19 eV), and to another sort of outcome in 3. On bare oxides alone, it found a lower one in 4 of 7. "}], "members": [{"member": "GaF₃(01-12) at its fivefold site", "note": "F* + Zn(CH₃)₂ → CH₃* + ZnF(CH₃). Zn goes to a terminal F that isn't bonded to that Ga atom. Another pose relaxed to a reacted state, so there may be an easier way. The Zn–F bond is already made at the path's start, and its forming may have a barrier. In r²SCAN+rVV10 this path's own products lie 2.0 eV above the saddle. Its own record lists a doubt. Its saddle is very loose, or another motion's.", "r²SCAN+rVV10": 0.1, "HSE06-D3(BJ)": 0.07, "rev-vdW-DF2": 0.07, "RPBE": 0.02, "ωB97M-V": 0.07}, {"member": "HfF₄(100)", "note": "F* + Zn(CH₃)₂ → CH₃* + ZnF(CH₃). Zn goes to a terminal F of the same Hf atom. In r²SCAN+rVV10 this path's own products lie 1.9 eV above the saddle. Only a part of the step has a saddle."}, {"member": "InF₃(01-12)", "note": "F* + Zn(CH₃)₂ → CH₃* + ZnF(CH₃). Zn goes to a bridging F of the same In atom. Another pose relaxed to a reacted state, so there may be an easier way. In r²SCAN+rVV10 this path's own products lie 1.4 eV above the saddle. Its own record lists a doubt. Its saddle is very loose, or another motion's.", "r²SCAN+rVV10": 0.01, "HSE06-D3(BJ)": -0.03, "rev-vdW-DF2": -0.02, "RPBE": -0.06, "ωB97M-V": 0.0}, {"member": "LaF₃(0001)", "note": "F* + Zn(CH₃)₂ → CH₃* + ZnF(CH₃). Zn goes to a bridging F that isn't bonded to that La atom. In r²SCAN+rVV10 this path's own products lie 0.7 eV above the saddle. Once the gas had left, the ligand moved to another atom.", "r²SCAN+rVV10": 1.96, "HSE06-D3(BJ)": 1.93, "RPBE": 1.57, "ωB97M-V": 2.03}, {"member": "MgF₂(110)", "note": "F* + Zn(CH₃)₂ → CH₃* + ZnF(CH₃). Zn goes to a bridging F that isn't bonded to that Mg atom. Once the gas had left, the ligand moved to another atom. The path rises with no saddle."}, {"member": "ScF₃(100) at its fivefold site", "note": "F* + Zn(CH₃)₂ → CH₃* + ZnF(CH₃). Zn goes to a terminal F that isn't bonded to that Sc atom. The path rises with no saddle."}, {"member": "ZnF₂(110)", "note": "F* + Zn(CH₃)₂ → CH₃* + ZnF(CH₃). Zn goes to a bridging F that isn't bonded to that Zn atom. In r²SCAN+rVV10 this path's own products lie 1.9 eV above the saddle. ", "HSE06-D3(BJ)": 0.18, "rev-vdW-DF2": 0.17, "RPBE": 0.28, "ωB97M-V": 0.15}, {"member": "amorphous AlOF", "note": "F* + Zn(CH₃)₂ → CH₃* + ZnF(CH₃). Zn goes to a terminal F of the same Al atom. The Zn–F bond is already made at the path's start, and its forming may have a barrier. In r²SCAN+rVV10 this path's own products lie 0.8 eV above the saddle. DFT also followed a path whose top lies 0.37 eV lower. No path was converged up to one of its minima, so a higher saddle may lie there. In r²SCAN+rVV10 another proposed path, which wasn't followed, has a saddle 0.3 eV lower. Its starting surface lies 0.2 eV above its lowest form. Its own record lists a doubt. It counts from the gas bound at another site.", "r²SCAN+rVV10": 1.34, "HSE06-D3(BJ)": 1.36, "rev-vdW-DF2": 1.43, "RPBE": 1.71, "ωB97M-V": 1.33}, {"member": "amorphous Al₂O₃ with 7.2 F per nm²", "note": "F* + Zn(CH₃)₂ → CH₃* + ZnF(CH₃). Zn goes to a terminal F of the same Al atom. In r²SCAN+rVV10 this path's own products lie 0.9 eV above the saddle. It's on the prepared surface, which can rebuild to a lower form. Its own record lists a doubt.", "r²SCAN+rVV10": 0.45, "HSE06-D3(BJ)": 0.51, "rev-vdW-DF2": 0.54, "RPBE": 0.48, "ωB97M-V": 0.53}, {"member": "amorphous HfF₄", "note": "F* + Zn(CH₃)₂ → CH₃* + ZnF(CH₃). Zn goes to a terminal F of the same Hf atom. In r²SCAN+rVV10 this path's own products lie 1.7 eV above the saddle. Its own record lists a doubt.", "r²SCAN+rVV10": 0.1, "HSE06-D3(BJ)": 0.1, "rev-vdW-DF2": 0.1, "RPBE": 0.16, "ωB97M-V": 0.07}, {"member": "amorphous HfO₂ with 6.7 F per nm²", "note": "F* + Zn(CH₃)₂ → CH₃* + ZnF(CH₃). Zn goes to a terminal F of the same Hf atom. In r²SCAN+rVV10 this path's own products lie 1.2 eV above the saddle. No path was converged up to one of its minima, so a higher saddle may lie there. The whole face can rebuild to a lower form. Its starting surface lies 0.2 eV above its lowest form. Its own record lists a doubt. It counts from the gas bound at another site. Its saddle is very loose, or another motion's.", "r²SCAN+rVV10": 1.0, "HSE06-D3(BJ)": 0.97, "rev-vdW-DF2": 0.89, "RPBE": 0.32, "ωB97M-V": 0.97}, {"member": "amorphous SiO₂ with 4.1 F per nm²", "note": "F* + Zn(CH₃)₂ → CH₃* + ZnF(CH₃). Zn goes to a terminal F of the same Si atom. It's on the prepared surface, which can rebuild to a lower form. Its own record lists a doubt.", "r²SCAN+rVV10": 1.5, "CCSD(T) on a cluster": 1.56, "HSE06-D3(BJ)": 1.58, "rev-vdW-DF2": 1.54, "RPBE": 1.44, "ωB97M-V": 1.54}, {"member": "fluorinated bixbyite In₂O₃(111), with 3.4 F per nm²", "note": "F* + Zn(CH₃)₂ → CH₃* + ZnF(CH₃). Zn goes to a bridging F of the same In atom. In r²SCAN+rVV10 this path's own products lie 0.7 eV above the saddle. No path was converged up to one of its minima, so a higher saddle may lie there. Its own record lists a doubt. It counts from the gas bound at another site.", "HSE06-D3(BJ)": 1.14, "rev-vdW-DF2": 1.01, "RPBE": 0.94, "ωB97M-V": 1.1}, {"member": "fluorinated monoclinic HfO₂(-111), with 18.3 F per nm²", "note": "F* + Zn(CH₃)₂ → CH₃* + ZnF(CH₃). Zn goes to a terminal F of the same Hf atom. In r²SCAN+rVV10 this path's own products lie 0.9 eV above the saddle. It's on the prepared surface, which can rebuild to a lower form. Its own record lists a doubt.", "r²SCAN+rVV10": 0.74, "HSE06-D3(BJ)": 0.77, "rev-vdW-DF2": 0.87, "RPBE": 1.08, "ωB97M-V": 0.78}, {"member": "fluorinated monoclinic ZrO₂(-111), with 18.0 F per nm²", "note": "F* + Zn(CH₃)₂ → CH₃* + ZnF(CH₃). Zn goes to a terminal F of the same Zr atom. In r²SCAN+rVV10 this path's own products lie 0.9 eV above the saddle. It's on the prepared surface, which can rebuild to a lower form. Its own record lists a doubt.", "r²SCAN+rVV10": 0.71, "HSE06-D3(BJ)": 0.76, "rev-vdW-DF2": 0.85, "RPBE": 1.07, "ωB97M-V": 0.77}, {"member": "fluorinated wurtzite ZnO(10-10), with 11.9 F per nm²", "note": "No reliable value was found."}, {"member": "fluorinated α-Al₂O₃(0001), with 10.2 F per nm²", "note": "F* + Zn(CH₃)₂ → CH₃* + ZnF(CH₃). Zn goes to a terminal F of the same Al atom. In r²SCAN+rVV10 this path's own products lie 1.2 eV above the saddle. It's on the prepared surface, which can rebuild to a lower form. Its own record lists a doubt.", "r²SCAN+rVV10": 0.1, "HSE06-D3(BJ)": 0.1, "rev-vdW-DF2": 0.11, "RPBE": 0.18, "ωB97M-V": 0.09}, {"member": "fluorinated α-Al₂O₃(0001), with 15.3 F per nm²", "note": "F* + Zn(CH₃)₂ → CH₃* + ZnF(CH₃). Zn goes to a bridging F of the same Al atom. The path also pulls the metal atom from its site. In r²SCAN+rVV10 this path's own products lie 1.7 eV above the saddle. Its path ends far above the lowest product."}, {"member": "fluorinated β-Ga₂O₃(010), with 11.6 F per nm²", "note": "F* + Zn(CH₃)₂ → CH₃* + ZnF(CH₃). Zn goes to a terminal F that isn't bonded to that Ga atom. It's on the prepared surface, which can rebuild to a lower form. A path with no barrier was found."}, {"member": "α-AlF₃(01-12) at its fivefold site", "note": "F* + Zn(CH₃)₂ → CH₃* + ZnF(CH₃). Zn goes to a terminal F that isn't bonded to that Al atom. The path rises with no saddle."}, {"member": "α-AlF₃(01-12) at its sixfold site", "note": "F* + Zn(CH₃)₂ → CH₃* + ZnF(CH₃). Zn goes to a terminal F of the same Al atom. The Zn–F bond is already made at the path's start, and its forming may have a barrier. In r²SCAN+rVV10 another proposed path, which wasn't followed, has a saddle 0.9 eV lower. Its path's highest saddle is another motion's."}, {"member": "α-AlF₃(01-12) with one added AlF₃ unit", "note": "F* + Zn(CH₃)₂ → CH₃* + ZnF(CH₃). Zn goes to a terminal F of the same Al atom. In r²SCAN+rVV10 this path's own products lie 0.3 eV above the saddle.", "r²SCAN+rVV10": 1.44, "HSE06-D3(BJ)": 1.36, "rev-vdW-DF2": 1.19, "RPBE": 0.55, "ωB97M-V": 1.38}, {"member": "α-cristobalite SiO₂(101) with 4.9 F per nm²", "note": "F* + Zn(CH₃)₂ → CH₃* + ZnF(CH₃). Zn goes to a terminal F of the same Si atom.", "r²SCAN+rVV10": 1.25, "CCSD(T) on a cluster": 1.28, "HSE06-D3(BJ)": 1.27, "rev-vdW-DF2": 1.28, "RPBE": 1.49, "ωB97M-V": 1.27}, {"member": "β-ZrF₄(-111)", "note": "F* + Zn(CH₃)₂ → CH₃* + ZnF(CH₃). Zn goes to a terminal F of the same Zr atom. In r²SCAN+rVV10 this path's own products lie 1.2 eV above the saddle.", "r²SCAN+rVV10": 0.63, "HSE06-D3(BJ)": 0.75, "rev-vdW-DF2": 0.84, "RPBE": 0.88, "ωB97M-V": 0.71}, {"member": "β-ZrF₄(100)", "note": "F* + Zn(CH₃)₂ → CH₃* + ZnF(CH₃). Zn goes to a terminal F of the same Zr atom. In r²SCAN+rVV10 this path's own products lie 1.8 eV above the saddle. Only a part of the step has a saddle."}, {"member": "β-ZrF₄(100) with one added ZrF₄ unit", "note": "No reliable value was found."}]}, {"quantity": "the largest rise on the whole way from the reactants to the products, any desorption included, in eV", "methods_and_checks": [{"for": ["GaF₃(01-12) at its fivefold site", "HfF₄(100)", "InF₃(01-12)", "LaF₃(0001)", "MgF₂(110)", "ScF₃(100) at its fivefold site", "ZnF₂(110)", "amorphous AlOF", "amorphous Al₂O₃ with 7.2 F per nm²", "amorphous HfF₄", "amorphous HfO₂ with 6.7 F per nm²", "fluorinated bixbyite In₂O₃(111), with 3.4 F per nm²", "fluorinated monoclinic HfO₂(-111), with 18.3 F per nm²", "fluorinated monoclinic ZrO₂(-111), with 18.0 F per nm²", "fluorinated wurtzite ZnO(10-10), with 11.9 F per nm²", "fluorinated α-Al₂O₃(0001), with 10.2 F per nm²", "fluorinated α-Al₂O₃(0001), with 15.3 F per nm²", "fluorinated β-Ga₂O₃(010), with 11.6 F per nm²", "α-AlF₃(01-12) at its fivefold site", "α-AlF₃(01-12) at its sixfold site", "α-AlF₃(01-12) with one added AlF₃ unit", "β-ZrF₄(-111)", "β-ZrF₄(100)", "β-ZrF₄(100) with one added ZrF₄ unit"], "about": "A model of a step in thermal atomic layer etching. Materials and reagents are varied systematically, so this pair needn't be a known or workable etch. A star marks what is bound to the surface. Each gas is the one written molecule, though some would condense or form dimers, as those of Al and Ga do strongly. Plane-wave PAW DFT on slabs in the DFT code, with no zero-point terms. A learned potential proposed the structures, r²SCAN+rVV10 converged them, and any other method is a single point on those. This sort missed our check against the temperatures at which chlorosilanes begin to exchange Cl for F on fluoride powders, which tests only an order. Over 14 cases, the path's highest point over the free reagent in r²SCAN+rVV10 put 16 of 22 like pairs (73%) in the measured order, where the mark was 75% and chance gives 50%. No other reagent or sort of surface was tested. Si(CH₃)₄, which doesn't react, lay above SiCl₄ on 5 of the 5 fluorides that have both values, where the mark was 5 of 6. No single step's measured barrier was found. RPBE has no dispersion term, so can put a state that dispersion binds, as it does a large adsorbed molecule, far too high. The methods' agreement is therefore also counted without it. A search with twice the effort and another seed led DFT to a highest saddle or a product over 0.1 eV lower in 8 of 28 repeated cases (by up to 1.19 eV), and to another sort of outcome in 3. On bare oxides alone, it found a lower one in 4 of 7. "}, {"for": ["amorphous SiO₂ with 4.1 F per nm²", "α-cristobalite SiO₂(101) with 4.9 F per nm²"], "about": "A model of a step in thermal atomic layer etching. Materials and reagents are varied systematically, so this pair needn't be a known or workable etch. A star marks what is bound to the surface. Each gas is the one written molecule, though some would condense or form dimers, as those of Al and Ga do strongly. Plane-wave PAW DFT on slabs in the DFT code, with no zero-point terms. A learned potential proposed the structures, r²SCAN+rVV10 converged them, and any other method is a single point on those. This sort missed our check against the temperatures at which chlorosilanes begin to exchange Cl for F on fluoride powders, which tests only an order. Over 14 cases, the path's highest point over the free reagent in r²SCAN+rVV10 put 16 of 22 like pairs (73%) in the measured order, where the mark was 75% and chance gives 50%. No other reagent or sort of surface was tested. Si(CH₃)₄, which doesn't react, lay above SiCl₄ on 5 of the 5 fluorides that have both values, where the mark was 5 of 6. No single step's measured barrier was found. RPBE has no dispersion term, so can put a state that dispersion binds, as it does a large adsorbed molecule, far too high. The methods' agreement is therefore also counted without it. A value “on a cluster” is a hybrid's on the slab, corrected to the named method on a cluster that is cut from it, and so isn't independent of that hybrid's. A search with twice the effort and another seed led DFT to a highest saddle or a product over 0.1 eV lower in 8 of 28 repeated cases (by up to 1.19 eV), and to another sort of outcome in 3. On bare oxides alone, it found a lower one in 4 of 7. "}], "members": [{"member": "GaF₃(01-12) at its fivefold site", "note": "F* + Zn(CH₃)₂ → CH₃* + ZnF(CH₃). Zn goes to a terminal F that isn't bonded to that Ga atom. Another pose relaxed to a reacted state, so there may be an easier way. The Zn–F bond is already made at the path's start, and its forming may have a barrier. In r²SCAN+rVV10 this path's own products lie 2.0 eV above the saddle. In r²SCAN+rVV10 it is the leaving molecule's desorption (with any later settling of the surface), after the exchange, from the most strongly bound state that a separate search found, into which no path was calculated. Along the path alone it's 2.20 eV. Its own record lists a doubt.", "r²SCAN+rVV10": 2.46, "HSE06-D3(BJ)": 2.23, "rev-vdW-DF2": 1.97, "RPBE": 1.19, "ωB97M-V": 2.37}, {"member": "HfF₄(100)", "note": "F* + Zn(CH₃)₂ → CH₃* + ZnF(CH₃). Zn goes to a terminal F of the same Hf atom. In r²SCAN+rVV10 this path's own products lie 1.9 eV above the saddle. Only a part of the step has a saddle, so this path may rise further. Its own record lists a doubt.", "r²SCAN+rVV10": 2.04, "HSE06-D3(BJ)": 1.9, "rev-vdW-DF2": 1.75, "RPBE": 1.26, "ωB97M-V": 1.98}, {"member": "InF₃(01-12)", "note": "F* + Zn(CH₃)₂ → CH₃* + ZnF(CH₃). Zn goes to a bridging F of the same In atom. Another pose relaxed to a reacted state, so there may be an easier way. In r²SCAN+rVV10 this path's own products lie 1.4 eV above the saddle. Its path ends far above the lowest product."}, {"member": "LaF₃(0001)", "note": "F* + Zn(CH₃)₂ → CH₃* + ZnF(CH₃). Zn goes to a bridging F that isn't bonded to that La atom. In r²SCAN+rVV10 this path's own products lie 0.7 eV above the saddle. Once the gas had left, the ligand moved to another atom.", "r²SCAN+rVV10": 2.63, "HSE06-D3(BJ)": 2.55, "rev-vdW-DF2": 2.29, "RPBE": 2.01, "ωB97M-V": 2.62}, {"member": "MgF₂(110)", "note": "F* + Zn(CH₃)₂ → CH₃* + ZnF(CH₃). Zn goes to a bridging F that isn't bonded to that Mg atom. Once the gas had left, the ligand moved to another atom. The path was followed only to where the leaving halogen is still bonded to the surface, so a saddle may follow, and the rise may be larger. No saddle was found on its path. Its own record lists a doubt.", "r²SCAN+rVV10": 2.77, "HSE06-D3(BJ)": 2.68, "rev-vdW-DF2": 2.42, "RPBE": 1.88, "ωB97M-V": 2.69}, {"member": "ScF₃(100) at its fivefold site", "note": "F* + Zn(CH₃)₂ → CH₃* + ZnF(CH₃). Zn goes to a terminal F that isn't bonded to that Sc atom. Its path ends far above the lowest product."}, {"member": "ZnF₂(110)", "note": "F* + Zn(CH₃)₂ → CH₃* + ZnF(CH₃). Zn goes to a bridging F that isn't bonded to that Zn atom. In r²SCAN+rVV10 this path's own products lie 1.9 eV above the saddle. It runs up to products 0.1 eV above their lowest form.", "r²SCAN+rVV10": 2.01, "rev-vdW-DF2": 1.54, "RPBE": 1.04, "ωB97M-V": 1.96}, {"member": "amorphous AlOF", "note": "F* + Zn(CH₃)₂ → CH₃* + ZnF(CH₃). Zn goes to a terminal F of the same Al atom. The Zn–F bond is already made at the path's start, and its forming may have a barrier. In r²SCAN+rVV10 this path's own products lie 0.8 eV above the saddle. DFT also followed a path whose top lies 0.37 eV lower. No path was converged up to one of its minima, so a higher saddle may lie there. In r²SCAN+rVV10 another proposed path, which wasn't followed, has a saddle 0.3 eV lower. Its starting surface lies 0.2 eV above its lowest form. In r²SCAN+rVV10 it is the leaving molecule's desorption (with any later settling of the surface), after the exchange, from the most strongly bound state that was found, into which no path was calculated. Along the path alone it's 2.14 eV. It runs up to products 0.4 eV above their lowest form. Its own record lists a doubt.", "r²SCAN+rVV10": 2.46, "HSE06-D3(BJ)": 2.33, "rev-vdW-DF2": 2.29, "RPBE": 1.91, "ωB97M-V": 2.43}, {"member": "amorphous Al₂O₃ with 7.2 F per nm²", "note": "F* + Zn(CH₃)₂ → CH₃* + ZnF(CH₃). Zn goes to a terminal F of the same Al atom. In r²SCAN+rVV10 this path's own products lie 0.9 eV above the saddle. It's on the prepared surface, which can rebuild to a lower form. In r²SCAN+rVV10 it is the leaving molecule's desorption (with any later settling of the surface), after the exchange, from the most strongly bound state that a separate search found, into which no path was calculated. Along the path alone it's 1.78 eV. Its own record lists a doubt.", "r²SCAN+rVV10": 1.93, "HSE06-D3(BJ)": 1.87, "rev-vdW-DF2": 1.56, "RPBE": 0.88, "ωB97M-V": 1.88}, {"member": "amorphous HfF₄", "note": "F* + Zn(CH₃)₂ → CH₃* + ZnF(CH₃). Zn goes to a terminal F of the same Hf atom. In r²SCAN+rVV10 this path's own products lie 1.7 eV above the saddle. Its own record lists a doubt.", "r²SCAN+rVV10": 1.92, "HSE06-D3(BJ)": 1.75, "rev-vdW-DF2": 1.48, "RPBE": 1.08, "ωB97M-V": 1.87}, {"member": "amorphous HfO₂ with 6.7 F per nm²", "note": "F* + Zn(CH₃)₂ → CH₃* + ZnF(CH₃). Zn goes to a terminal F of the same Hf atom. In r²SCAN+rVV10 this path's own products lie 1.2 eV above the saddle. No path was converged up to one of its minima, so a higher saddle may lie there. The whole face can rebuild to a lower form. Its starting surface lies 0.2 eV above its lowest form. Its own record lists a doubt. It counts from the gas bound at another site.", "r²SCAN+rVV10": 2.21, "HSE06-D3(BJ)": 2.17, "rev-vdW-DF2": 1.78, "RPBE": 1.21, "ωB97M-V": 2.12}, {"member": "amorphous SiO₂ with 4.1 F per nm²", "note": "F* + Zn(CH₃)₂ → CH₃* + ZnF(CH₃). Zn goes to a terminal F of the same Si atom. It's on the prepared surface, which can rebuild to a lower form. Its own record lists a doubt.", "r²SCAN+rVV10": 1.5, "CCSD(T) on a cluster": 1.56, "HSE06-D3(BJ)": 1.58, "rev-vdW-DF2": 1.54, "RPBE": 1.76, "ωB97M-V": 1.54}, {"member": "fluorinated bixbyite In₂O₃(111), with 3.4 F per nm²", "note": "F* + Zn(CH₃)₂ → CH₃* + ZnF(CH₃). Zn goes to a bridging F of the same In atom. In r²SCAN+rVV10 this path's own products lie 0.7 eV above the saddle. No path was converged up to one of its minima, so a higher saddle may lie there. Its own record lists a doubt. It counts from the gas bound at another site.", "HSE06-D3(BJ)": 1.71, "rev-vdW-DF2": 1.32, "RPBE": 1.34, "ωB97M-V": 1.74}, {"member": "fluorinated monoclinic HfO₂(-111), with 18.3 F per nm²", "note": "F* + Zn(CH₃)₂ → CH₃* + ZnF(CH₃). Zn goes to a terminal F of the same Hf atom. In r²SCAN+rVV10 this path's own products lie 0.9 eV above the saddle. It's on the prepared surface, which can rebuild to a lower form. In r²SCAN+rVV10 it is the leaving molecule's desorption (with any later settling of the surface), after the exchange, from the most strongly bound state that a separate search found, into which no path was calculated. Along the path alone it's 1.68 eV. Its own record lists a doubt.", "r²SCAN+rVV10": 2.03, "HSE06-D3(BJ)": 2.22, "rev-vdW-DF2": 1.9, "RPBE": 2.2, "ωB97M-V": 1.94}, {"member": "fluorinated monoclinic ZrO₂(-111), with 18.0 F per nm²", "note": "F* + Zn(CH₃)₂ → CH₃* + ZnF(CH₃). Zn goes to a terminal F of the same Zr atom. In r²SCAN+rVV10 this path's own products lie 0.9 eV above the saddle. It's on the prepared surface, which can rebuild to a lower form. In r²SCAN+rVV10 it is the leaving molecule's desorption (with any later settling of the surface), after the exchange, from the most strongly bound state that was found, into which no path was calculated. Along the path alone it's 1.65 eV. Its own record lists a doubt.", "HSE06-D3(BJ)": 1.87, "rev-vdW-DF2": 1.49, "RPBE": 1.39, "ωB97M-V": 1.88}, {"member": "fluorinated wurtzite ZnO(10-10), with 11.9 F per nm²", "note": "F* + Zn(CH₃)₂ → CH₃* + ZnF(CH₃). Zn goes to a bridging F that isn't bonded to that Zn atom. The path's last stretch only trades one F for another, and may not be needed. The barrier counts from a state in which one of the gas's ligands is also bonded to another metal atom than the reacting one, and so includes its release from there. In r²SCAN+rVV10 this path's own products lie 0.9 eV above the saddle. It's on the prepared surface, which can rebuild to a lower form. Its path ends far above the lowest product."}, {"member": "fluorinated α-Al₂O₃(0001), with 10.2 F per nm²", "note": "F* + Zn(CH₃)₂ → CH₃* + ZnF(CH₃). Zn goes to a terminal F of the same Al atom. In r²SCAN+rVV10 this path's own products lie 1.2 eV above the saddle. It's on the prepared surface, which can rebuild to a lower form. In r²SCAN+rVV10 it is the leaving molecule's desorption (with any later settling of the surface), after the exchange, from the most strongly bound state that a separate search found, into which no path was calculated. Along the path alone it's 1.25 eV. Its own record lists a doubt.", "r²SCAN+rVV10": 1.89, "HSE06-D3(BJ)": 1.79, "rev-vdW-DF2": 1.51, "RPBE": 0.84, "ωB97M-V": 1.85}, {"member": "fluorinated α-Al₂O₃(0001), with 15.3 F per nm²", "note": "F* + Zn(CH₃)₂ → CH₃* + ZnF(CH₃). Zn goes to a bridging F of the same Al atom. The path also pulls the metal atom from its site. In r²SCAN+rVV10 this path's own products lie 1.7 eV above the saddle. Its path ends far above the lowest product."}, {"member": "fluorinated β-Ga₂O₃(010), with 11.6 F per nm²", "note": "F* + Zn(CH₃)₂ → CH₃* + ZnF(CH₃). Zn goes to a terminal F that isn't bonded to that Ga atom. It's on the prepared surface, which can rebuild to a lower form. Its path ends far above the lowest product."}, {"member": "α-AlF₃(01-12) at its fivefold site", "note": "F* + Zn(CH₃)₂ → CH₃* + ZnF(CH₃). Zn goes to a terminal F that isn't bonded to that Al atom. No saddle was found on its path.", "r²SCAN+rVV10": 2.87, "HSE06-D3(BJ)": 2.75, "rev-vdW-DF2": 2.45, "RPBE": 1.82, "ωB97M-V": 2.75}, {"member": "α-AlF₃(01-12) at its sixfold site", "note": "F* + Zn(CH₃)₂ → CH₃* + ZnF(CH₃). Zn goes to a terminal F of the same Al atom. The Zn–F bond is already made at the path's start, and its forming may have a barrier. In r²SCAN+rVV10 another proposed path, which wasn't followed, has a saddle 0.9 eV lower. Its path's highest saddle is another motion's. In r²SCAN+rVV10 it is the leaving molecule's desorption (with any later settling of the surface), after the exchange, from the most strongly bound state that a separate search found, into which no path was calculated. Along the path alone it's 2.17 eV. Its own record lists a doubt.", "r²SCAN+rVV10": 2.62, "HSE06-D3(BJ)": 2.41, "rev-vdW-DF2": 2.14, "RPBE": 2.0, "ωB97M-V": 2.54}, {"member": "α-AlF₃(01-12) with one added AlF₃ unit", "note": "F* + Zn(CH₃)₂ → CH₃* + ZnF(CH₃). Zn goes to a terminal F of the same Al atom. In r²SCAN+rVV10 this path's own products lie 0.3 eV above the saddle. In r²SCAN+rVV10 it is the leaving molecule's desorption (with any later settling of the surface), after the exchange, from the most strongly bound state that a separate search found, into which no path was calculated. Along the path alone it's 1.76 eV.", "r²SCAN+rVV10": 2.49, "HSE06-D3(BJ)": 2.33, "rev-vdW-DF2": 2.06, "RPBE": 1.3, "ωB97M-V": 2.42}, {"member": "α-cristobalite SiO₂(101) with 4.9 F per nm²", "note": "F* + Zn(CH₃)₂ → CH₃* + ZnF(CH₃). Zn goes to a terminal F of the same Si atom.", "r²SCAN+rVV10": 1.25, "CCSD(T) on a cluster": 1.28, "HSE06-D3(BJ)": 1.27, "rev-vdW-DF2": 1.28, "RPBE": 1.77, "ωB97M-V": 1.27}, {"member": "β-ZrF₄(-111)", "note": "F* + Zn(CH₃)₂ → CH₃* + ZnF(CH₃). Zn goes to a terminal F of the same Zr atom. In r²SCAN+rVV10 this path's own products lie 1.2 eV above the saddle.", "r²SCAN+rVV10": 1.87, "HSE06-D3(BJ)": 1.88, "rev-vdW-DF2": 1.71, "RPBE": 1.4, "ωB97M-V": 1.87}, {"member": "β-ZrF₄(100)", "note": "F* + Zn(CH₃)₂ → CH₃* + ZnF(CH₃). Zn goes to a terminal F of the same Zr atom. In r²SCAN+rVV10 this path's own products lie 1.8 eV above the saddle. Only a part of the step has a saddle, so this path may rise further. Its own record lists a doubt.", "r²SCAN+rVV10": 2.04, "HSE06-D3(BJ)": 1.91, "rev-vdW-DF2": 1.79, "RPBE": 1.38, "ωB97M-V": 2.0}, {"member": "β-ZrF₄(100) with one added ZrF₄ unit", "note": "F* + Zn(CH₃)₂ → CH₃* + ZnF(CH₃). Zn goes to a terminal F of the same Zr atom. The Zn–F bond is already made at the path's start, and its forming may have a barrier. In r²SCAN+rVV10 this path's own products lie 1.8 eV above the saddle. Its starting surface lies 0.1 eV above its lowest form. In r²SCAN+rVV10 it is the leaving molecule's desorption (with any later settling of the surface), after the exchange, from the most strongly bound state that was found, into which no path was calculated. Along the path alone it's 2.07 eV. Its own record lists a doubt. ", "r²SCAN+rVV10": 2.3, "HSE06-D3(BJ)": 2.17, "rev-vdW-DF2": 1.82, "RPBE": 1.33, "ωB97M-V": 2.31}]}, {"quantity": "the saddle's energy from the gas, in eV", "methods_and_checks": [{"for": ["GaF₃(01-12) at its fivefold site", "HfF₄(100)", "InF₃(01-12)", "LaF₃(0001)", "MgF₂(110)", "ScF₃(100) at its fivefold site", "ZnF₂(110)", "amorphous AlOF", "amorphous Al₂O₃ with 7.2 F per nm²", "amorphous HfF₄", "amorphous HfO₂ with 6.7 F per nm²", "fluorinated bixbyite In₂O₃(111), with 3.4 F per nm²", "fluorinated monoclinic HfO₂(-111), with 18.3 F per nm²", "fluorinated monoclinic ZrO₂(-111), with 18.0 F per nm²", "fluorinated wurtzite ZnO(10-10), with 11.9 F per nm²", "fluorinated α-Al₂O₃(0001), with 10.2 F per nm²", "fluorinated α-Al₂O₃(0001), with 15.3 F per nm²", "fluorinated β-Ga₂O₃(010), with 11.6 F per nm²", "α-AlF₃(01-12) at its fivefold site", "α-AlF₃(01-12) at its sixfold site", "α-AlF₃(01-12) with one added AlF₃ unit", "β-ZrF₄(-111)", "β-ZrF₄(100)", "β-ZrF₄(100) with one added ZrF₄ unit"], "about": "A model of a step in thermal atomic layer etching. Materials and reagents are varied systematically, so this pair needn't be a known or workable etch. A star marks what is bound to the surface. Each gas is the one written molecule, though some would condense or form dimers, as those of Al and Ga do strongly. Plane-wave PAW DFT on slabs in the DFT code, with no zero-point terms. A learned potential proposed the structures, r²SCAN+rVV10 converged them, and any other method is a single point on those. This sort missed our check against the temperatures at which chlorosilanes begin to exchange Cl for F on fluoride powders, which tests only an order. Over 14 cases, the path's highest point over the free reagent in r²SCAN+rVV10 put 16 of 22 like pairs (73%) in the measured order, where the mark was 75% and chance gives 50%. No other reagent or sort of surface was tested. Si(CH₃)₄, which doesn't react, lay above SiCl₄ on 5 of the 5 fluorides that have both values, where the mark was 5 of 6. No single step's measured barrier was found. RPBE has no dispersion term, so can put a state that dispersion binds, as it does a large adsorbed molecule, far too high. The methods' agreement is therefore also counted without it. A search with twice the effort and another seed led DFT to a highest saddle or a product over 0.1 eV lower in 8 of 28 repeated cases (by up to 1.19 eV), and to another sort of outcome in 3. On bare oxides alone, it found a lower one in 4 of 7. "}, {"for": ["amorphous SiO₂ with 4.1 F per nm²", "α-cristobalite SiO₂(101) with 4.9 F per nm²"], "about": "A model of a step in thermal atomic layer etching. Materials and reagents are varied systematically, so this pair needn't be a known or workable etch. A star marks what is bound to the surface. Each gas is the one written molecule, though some would condense or form dimers, as those of Al and Ga do strongly. Plane-wave PAW DFT on slabs in the DFT code, with no zero-point terms. A learned potential proposed the structures, r²SCAN+rVV10 converged them, and any other method is a single point on those. This sort missed our check against the temperatures at which chlorosilanes begin to exchange Cl for F on fluoride powders, which tests only an order. Over 14 cases, the path's highest point over the free reagent in r²SCAN+rVV10 put 16 of 22 like pairs (73%) in the measured order, where the mark was 75% and chance gives 50%. No other reagent or sort of surface was tested. Si(CH₃)₄, which doesn't react, lay above SiCl₄ on 5 of the 5 fluorides that have both values, where the mark was 5 of 6. No single step's measured barrier was found. RPBE has no dispersion term, so can put a state that dispersion binds, as it does a large adsorbed molecule, far too high. The methods' agreement is therefore also counted without it. A value “on a cluster” is a hybrid's on the slab, corrected to the named method on a cluster that is cut from it, and so isn't independent of that hybrid's. A search with twice the effort and another seed led DFT to a highest saddle or a product over 0.1 eV lower in 8 of 28 repeated cases (by up to 1.19 eV), and to another sort of outcome in 3. On bare oxides alone, it found a lower one in 4 of 7. "}], "members": [{"member": "GaF₃(01-12) at its fivefold site", "note": "F* + Zn(CH₃)₂ → CH₃* + ZnF(CH₃). Zn goes to a terminal F that isn't bonded to that Ga atom. Another pose relaxed to a reacted state, so there may be an easier way. The Zn–F bond is already made at the path's start, and its forming may have a barrier. In r²SCAN+rVV10 this path's own products lie 2.0 eV above the saddle. Its own record lists a doubt. Its saddle is very loose, or another motion's.", "r²SCAN+rVV10": -1.55, "HSE06-D3(BJ)": -1.42, "rev-vdW-DF2": -1.26, "RPBE": -0.44, "ωB97M-V": -1.5}, {"member": "HfF₄(100)", "note": "F* + Zn(CH₃)₂ → CH₃* + ZnF(CH₃). Zn goes to a terminal F of the same Hf atom. In r²SCAN+rVV10 this path's own products lie 1.9 eV above the saddle. Only a part of the step has a saddle."}, {"member": "InF₃(01-12)", "note": "F* + Zn(CH₃)₂ → CH₃* + ZnF(CH₃). Zn goes to a bridging F of the same In atom. Another pose relaxed to a reacted state, so there may be an easier way. In r²SCAN+rVV10 this path's own products lie 1.4 eV above the saddle. Its own record lists a doubt. Its saddle is very loose, or another motion's.", "r²SCAN+rVV10": -0.46, "HSE06-D3(BJ)": -0.33, "rev-vdW-DF2": -0.23, "RPBE": 0.66, "ωB97M-V": -0.36}, {"member": "LaF₃(0001)", "note": "F* + Zn(CH₃)₂ → CH₃* + ZnF(CH₃). Zn goes to a bridging F that isn't bonded to that La atom. In r²SCAN+rVV10 this path's own products lie 0.7 eV above the saddle. Once the gas had left, the ligand moved to another atom.", "r²SCAN+rVV10": 1.19, "HSE06-D3(BJ)": 1.19, "rev-vdW-DF2": 1.4, "RPBE": 2.01, "ωB97M-V": 1.29}, {"member": "MgF₂(110)", "note": "F* + Zn(CH₃)₂ → CH₃* + ZnF(CH₃). Zn goes to a bridging F that isn't bonded to that Mg atom. Once the gas had left, the ligand moved to another atom. The path rises with no saddle."}, {"member": "ScF₃(100) at its fivefold site", "note": "F* + Zn(CH₃)₂ → CH₃* + ZnF(CH₃). Zn goes to a terminal F that isn't bonded to that Sc atom. The path rises with no saddle."}, {"member": "ZnF₂(110)", "note": "F* + Zn(CH₃)₂ → CH₃* + ZnF(CH₃). Zn goes to a bridging F that isn't bonded to that Zn atom. In r²SCAN+rVV10 this path's own products lie 1.9 eV above the saddle. ", "HSE06-D3(BJ)": -0.55, "rev-vdW-DF2": -0.44, "RPBE": 0.4, "ωB97M-V": -0.6}, {"member": "amorphous AlOF", "note": "F* + Zn(CH₃)₂ → CH₃* + ZnF(CH₃). Zn goes to a terminal F of the same Al atom. The Zn–F bond is already made at the path's start, and its forming may have a barrier. In r²SCAN+rVV10 this path's own products lie 0.8 eV above the saddle. DFT also followed a path whose top lies 0.37 eV lower. No path was converged up to one of its minima, so a higher saddle may lie there. In r²SCAN+rVV10 another proposed path, which wasn't followed, has a saddle 0.3 eV lower. Its starting surface lies 0.2 eV above its lowest form. Its own record lists a doubt.", "r²SCAN+rVV10": 0.38, "HSE06-D3(BJ)": 0.42, "rev-vdW-DF2": 0.73, "RPBE": 1.72, "ωB97M-V": 0.43}, {"member": "amorphous Al₂O₃ with 7.2 F per nm²", "note": "F* + Zn(CH₃)₂ → CH₃* + ZnF(CH₃). Zn goes to a terminal F of the same Al atom. In r²SCAN+rVV10 this path's own products lie 0.9 eV above the saddle. It's on the prepared surface, which can rebuild to a lower form. Its own record lists a doubt.", "r²SCAN+rVV10": -0.18, "HSE06-D3(BJ)": -0.12, "rev-vdW-DF2": 0.1, "RPBE": 0.71, "ωB97M-V": -0.1}, {"member": "amorphous HfF₄", "note": "F* + Zn(CH₃)₂ → CH₃* + ZnF(CH₃). Zn goes to a terminal F of the same Hf atom. In r²SCAN+rVV10 this path's own products lie 1.7 eV above the saddle. Its own record lists a doubt.", "r²SCAN+rVV10": -0.52, "HSE06-D3(BJ)": -0.45, "rev-vdW-DF2": -0.24, "RPBE": 0.61, "ωB97M-V": -0.43}, {"member": "amorphous HfO₂ with 6.7 F per nm²", "note": "F* + Zn(CH₃)₂ → CH₃* + ZnF(CH₃). Zn goes to a terminal F of the same Hf atom. In r²SCAN+rVV10 this path's own products lie 1.2 eV above the saddle. No path was converged up to one of its minima, so a higher saddle may lie there. The whole face can rebuild to a lower form. Its starting surface lies 0.2 eV above its lowest form. Its own record lists a doubt. Its saddle is very loose, or another motion's.", "r²SCAN+rVV10": -0.04, "HSE06-D3(BJ)": -0.07, "rev-vdW-DF2": 0.25, "ωB97M-V": 0.02}, {"member": "amorphous SiO₂ with 4.1 F per nm²", "note": "F* + Zn(CH₃)₂ → CH₃* + ZnF(CH₃). Zn goes to a terminal F of the same Si atom. It's on the prepared surface, which can rebuild to a lower form. Its own record lists a doubt.", "r²SCAN+rVV10": 1.09, "CCSD(T) on a cluster": 1.16, "HSE06-D3(BJ)": 1.14, "rev-vdW-DF2": 1.23, "RPBE": 1.76, "ωB97M-V": 1.14}, {"member": "fluorinated bixbyite In₂O₃(111), with 3.4 F per nm²", "note": "F* + Zn(CH₃)₂ → CH₃* + ZnF(CH₃). Zn goes to a bridging F of the same In atom. In r²SCAN+rVV10 this path's own products lie 0.7 eV above the saddle. No path was converged up to one of its minima, so a higher saddle may lie there. Its own record lists a doubt.", "r²SCAN+rVV10": 0.18, "HSE06-D3(BJ)": 0.21, "rev-vdW-DF2": 0.45, "RPBE": 1.34, "ωB97M-V": 0.23}, {"member": "fluorinated monoclinic HfO₂(-111), with 18.3 F per nm²", "note": "F* + Zn(CH₃)₂ → CH₃* + ZnF(CH₃). Zn goes to a terminal F of the same Hf atom. In r²SCAN+rVV10 this path's own products lie 0.9 eV above the saddle. It's on the prepared surface, which can rebuild to a lower form. Its own record lists a doubt.", "r²SCAN+rVV10": 0.28, "HSE06-D3(BJ)": 0.26, "rev-vdW-DF2": 0.57, "RPBE": 1.43, "ωB97M-V": 0.31}, {"member": "fluorinated monoclinic ZrO₂(-111), with 18.0 F per nm²", "note": "F* + Zn(CH₃)₂ → CH₃* + ZnF(CH₃). Zn goes to a terminal F of the same Zr atom. In r²SCAN+rVV10 this path's own products lie 0.9 eV above the saddle. It's on the prepared surface, which can rebuild to a lower form. Its own record lists a doubt.", "r²SCAN+rVV10": 0.25, "HSE06-D3(BJ)": 0.22, "rev-vdW-DF2": 0.53, "RPBE": 1.39, "ωB97M-V": 0.31}, {"member": "fluorinated wurtzite ZnO(10-10), with 11.9 F per nm²", "note": "F* + Zn(CH₃)₂ → CH₃* + ZnF(CH₃). Zn goes to a bridging F that isn't bonded to that Zn atom. The path's last stretch only trades one F for another, and may not be needed. The barrier counts from a state in which one of the gas's ligands is also bonded to another metal atom than the reacting one, and so includes its release from there. In r²SCAN+rVV10 this path's own products lie 0.9 eV above the saddle. It's on the prepared surface, which can rebuild to a lower form. Its own record lists a doubt.", "r²SCAN+rVV10": -0.46, "HSE06-D3(BJ)": -0.3, "rev-vdW-DF2": -0.12, "RPBE": 0.88}, {"member": "fluorinated α-Al₂O₃(0001), with 10.2 F per nm²", "note": "F* + Zn(CH₃)₂ → CH₃* + ZnF(CH₃). Zn goes to a terminal F of the same Al atom. In r²SCAN+rVV10 this path's own products lie 1.2 eV above the saddle. It's on the prepared surface, which can rebuild to a lower form. Its own record lists a doubt.", "r²SCAN+rVV10": -0.59, "HSE06-D3(BJ)": -0.57, "rev-vdW-DF2": -0.33, "RPBE": 0.4, "ωB97M-V": -0.55}, {"member": "fluorinated α-Al₂O₃(0001), with 15.3 F per nm²", "note": "F* + Zn(CH₃)₂ → CH₃* + ZnF(CH₃). Zn goes to a bridging F of the same Al atom. The path also pulls the metal atom from its site. In r²SCAN+rVV10 this path's own products lie 1.7 eV above the saddle. Its path ends far above the lowest product."}, {"member": "fluorinated β-Ga₂O₃(010), with 11.6 F per nm²", "note": "F* + Zn(CH₃)₂ → CH₃* + ZnF(CH₃). Zn goes to a terminal F that isn't bonded to that Ga atom. It's on the prepared surface, which can rebuild to a lower form. A path with no barrier was found."}, {"member": "α-AlF₃(01-12) at its fivefold site", "note": "F* + Zn(CH₃)₂ → CH₃* + ZnF(CH₃). Zn goes to a terminal F that isn't bonded to that Al atom. The path rises with no saddle."}, {"member": "α-AlF₃(01-12) at its sixfold site", "note": "F* + Zn(CH₃)₂ → CH₃* + ZnF(CH₃). Zn goes to a terminal F of the same Al atom. The Zn–F bond is already made at the path's start, and its forming may have a barrier. In r²SCAN+rVV10 another proposed path, which wasn't followed, has a saddle 0.9 eV lower. Its path's highest saddle is another motion's."}, {"member": "α-AlF₃(01-12) with one added AlF₃ unit", "note": "F* + Zn(CH₃)₂ → CH₃* + ZnF(CH₃). Zn goes to a terminal F of the same Al atom. In r²SCAN+rVV10 this path's own products lie 0.3 eV above the saddle.", "r²SCAN+rVV10": 0.37, "HSE06-D3(BJ)": 0.44, "rev-vdW-DF2": 0.52, "RPBE": 0.91, "ωB97M-V": 0.42}, {"member": "α-cristobalite SiO₂(101) with 4.9 F per nm²", "note": "F* + Zn(CH₃)₂ → CH₃* + ZnF(CH₃). Zn goes to a terminal F of the same Si atom.", "r²SCAN+rVV10": 0.88, "CCSD(T) on a cluster": 0.91, "HSE06-D3(BJ)": 0.89, "rev-vdW-DF2": 1.02, "RPBE": 1.77, "ωB97M-V": 0.91}, {"member": "β-ZrF₄(-111)", "note": "F* + Zn(CH₃)₂ → CH₃* + ZnF(CH₃). Zn goes to a terminal F of the same Zr atom. In r²SCAN+rVV10 this path's own products lie 1.2 eV above the saddle.", "r²SCAN+rVV10": 0.09, "HSE06-D3(BJ)": 0.18, "rev-vdW-DF2": 0.46, "RPBE": 1.2, "ωB97M-V": 0.18}, {"member": "β-ZrF₄(100)", "note": "F* + Zn(CH₃)₂ → CH₃* + ZnF(CH₃). Zn goes to a terminal F of the same Zr atom. In r²SCAN+rVV10 this path's own products lie 1.8 eV above the saddle. Only a part of the step has a saddle."}, {"member": "β-ZrF₄(100) with one added ZrF₄ unit", "note": "F* + Zn(CH₃)₂ → CH₃* + ZnF(CH₃). Zn goes to a terminal F of the same Zr atom. The Zn–F bond is already made at the path's start, and its forming may have a barrier. In r²SCAN+rVV10 this path's own products lie 1.8 eV above the saddle. Its starting surface lies 0.1 eV above its lowest form. Its own record lists a doubt.", "r²SCAN+rVV10": -0.52, "HSE06-D3(BJ)": -0.4, "rev-vdW-DF2": -0.15, "RPBE": 0.6, "ωB97M-V": -0.48}]}, {"quantity": "the adsorption energy, in eV", "methods_and_checks": [{"for": ["GaF₃(01-12) at its fivefold site", "HfF₄(100)", "InF₃(01-12)", "LaF₃(0001)", "MgF₂(110)", "ScF₃(100) at its fivefold site", "ZnF₂(110)", "amorphous AlOF", "amorphous Al₂O₃ with 7.2 F per nm²", "amorphous HfF₄", "amorphous HfO₂ with 6.7 F per nm²", "fluorinated bixbyite In₂O₃(111), with 3.4 F per nm²", "fluorinated monoclinic HfO₂(-111), with 18.3 F per nm²", "fluorinated monoclinic ZrO₂(-111), with 18.0 F per nm²", "fluorinated wurtzite ZnO(10-10), with 11.9 F per nm²", "fluorinated α-Al₂O₃(0001), with 10.2 F per nm²", "fluorinated α-Al₂O₃(0001), with 15.3 F per nm²", "α-AlF₃(01-12) at its fivefold site", "α-AlF₃(01-12) at its sixfold site", "α-AlF₃(01-12) with one added AlF₃ unit", "β-ZrF₄(-111)", "β-ZrF₄(100)", "β-ZrF₄(100) with one added ZrF₄ unit"], "about": "A model of a step in thermal atomic layer etching. Materials and reagents are varied systematically, so this pair needn't be a known or workable etch. A star marks what is bound to the surface. Each gas is the one written molecule, though some would condense or form dimers, as those of Al and Ga do strongly. Plane-wave PAW DFT on slabs in the DFT code, with no zero-point terms. A learned potential proposed the structures, r²SCAN+rVV10 converged them, and any other method is a single point on those. This sort missed our check against the temperatures at which chlorosilanes begin to exchange Cl for F on fluoride powders, which tests only an order. Over 14 cases, the path's highest point over the free reagent in r²SCAN+rVV10 put 16 of 22 like pairs (73%) in the measured order, where the mark was 75% and chance gives 50%. No other reagent or sort of surface was tested. Si(CH₃)₄, which doesn't react, lay above SiCl₄ on 5 of the 5 fluorides that have both values, where the mark was 5 of 6. No single step's measured barrier was found. RPBE has no dispersion term, so can put a state that dispersion binds, as it does a large adsorbed molecule, far too high. The methods' agreement is therefore also counted without it. A search with twice the effort and another seed led DFT to a highest saddle or a product over 0.1 eV lower in 8 of 28 repeated cases (by up to 1.19 eV), and to another sort of outcome in 3. On bare oxides alone, it found a lower one in 4 of 7. "}, {"for": ["amorphous SiO₂ with 4.1 F per nm²", "α-cristobalite SiO₂(101) with 4.9 F per nm²"], "about": "A model of a step in thermal atomic layer etching. Materials and reagents are varied systematically, so this pair needn't be a known or workable etch. A star marks what is bound to the surface. Each gas is the one written molecule, though some would condense or form dimers, as those of Al and Ga do strongly. Plane-wave PAW DFT on slabs in the DFT code, with no zero-point terms. A learned potential proposed the structures, r²SCAN+rVV10 converged them, and any other method is a single point on those. This sort missed our check against the temperatures at which chlorosilanes begin to exchange Cl for F on fluoride powders, which tests only an order. Over 14 cases, the path's highest point over the free reagent in r²SCAN+rVV10 put 16 of 22 like pairs (73%) in the measured order, where the mark was 75% and chance gives 50%. No other reagent or sort of surface was tested. Si(CH₃)₄, which doesn't react, lay above SiCl₄ on 5 of the 5 fluorides that have both values, where the mark was 5 of 6. No single step's measured barrier was found. RPBE has no dispersion term, so can put a state that dispersion binds, as it does a large adsorbed molecule, far too high. The methods' agreement is therefore also counted without it. A value “on a cluster” is a hybrid's on the slab, corrected to the named method on a cluster that is cut from it, and so isn't independent of that hybrid's. A search with twice the effort and another seed led DFT to a highest saddle or a product over 0.1 eV lower in 8 of 28 repeated cases (by up to 1.19 eV), and to another sort of outcome in 3. On bare oxides alone, it found a lower one in 4 of 7. "}], "members": [{"member": "GaF₃(01-12) at its fivefold site", "note": "No reliable value was found."}, {"member": "HfF₄(100)", "note": "F* + Zn(CH₃)₂ → CH₃* + ZnF(CH₃). Its own record lists a doubt.", "r²SCAN+rVV10": -0.87, "HSE06-D3(BJ)": -0.78, "rev-vdW-DF2": -0.58, "RPBE": 0.28, "ωB97M-V": -0.84}, {"member": "InF₃(01-12)", "note": "F* + Zn(CH₃)₂ → CH₃* + ZnF(CH₃). Its own record lists a doubt.", "r²SCAN+rVV10": -0.48, "HSE06-D3(BJ)": -0.3, "rev-vdW-DF2": -0.21, "RPBE": 0.71, "ωB97M-V": -0.36}, {"member": "LaF₃(0001)", "note": "F* + Zn(CH₃)₂ → CH₃* + ZnF(CH₃). Once the gas had left, the ligand moved to another atom.", "r²SCAN+rVV10": -0.77, "HSE06-D3(BJ)": -0.74, "rev-vdW-DF2": -0.46, "RPBE": 0.45, "ωB97M-V": -0.74}, {"member": "MgF₂(110)", "note": "F* + Zn(CH₃)₂ → CH₃* + ZnF(CH₃). Once the gas had left, the ligand moved to another atom. Its own record lists a doubt.", "r²SCAN+rVV10": -0.89, "HSE06-D3(BJ)": -0.86, "rev-vdW-DF2": -0.59, "RPBE": 0.29, "ωB97M-V": -0.82}, {"member": "ScF₃(100) at its fivefold site", "note": "F* + Zn(CH₃)₂ → CH₃* + ZnF(CH₃). Its own record lists a doubt.", "r²SCAN+rVV10": -1.31, "HSE06-D3(BJ)": -1.09, "rev-vdW-DF2": -0.81, "RPBE": 0.32, "ωB97M-V": -1.27}, {"member": "ZnF₂(110)", "note": "F* + Zn(CH₃)₂ → CH₃* + ZnF(CH₃).", "r²SCAN+rVV10": -0.85, "HSE06-D3(BJ)": -0.73, "rev-vdW-DF2": -0.6, "RPBE": 0.12, "ωB97M-V": -0.75}, {"member": "amorphous AlOF", "note": "F* + Zn(CH₃)₂ → CH₃* + ZnF(CH₃). Its starting surface lies 0.2 eV above its lowest form. Its own record lists a doubt.", "r²SCAN+rVV10": -0.96, "rev-vdW-DF2": -0.7, "RPBE": 0.02, "ωB97M-V": -0.9}, {"member": "amorphous Al₂O₃ with 7.2 F per nm²", "note": "F* + Zn(CH₃)₂ → CH₃* + ZnF(CH₃). It's on the prepared surface, which can rebuild to a lower form. Its own record lists a doubt.", "r²SCAN+rVV10": -0.63, "HSE06-D3(BJ)": -0.63, "rev-vdW-DF2": -0.44, "RPBE": 0.23, "ωB97M-V": -0.63}, {"member": "amorphous HfF₄", "note": "F* + Zn(CH₃)₂ → CH₃* + ZnF(CH₃). The gas is bound as an adduct, by its Zn to the surface's F. Its own record lists a doubt.", "r²SCAN+rVV10": -0.71, "HSE06-D3(BJ)": -0.63, "rev-vdW-DF2": -0.36, "RPBE": 0.52, "ωB97M-V": -0.62}, {"member": "amorphous HfO₂ with 6.7 F per nm²", "note": "F* + Zn(CH₃)₂ → CH₃* + ZnF(CH₃). The whole face can rebuild to a lower form. Its starting surface lies 0.2 eV above its lowest form. Its own record lists a doubt.", "r²SCAN+rVV10": -1.04, "HSE06-D3(BJ)": -1.04, "rev-vdW-DF2": -0.64, "RPBE": 0.4, "ωB97M-V": -0.96}, {"member": "amorphous SiO₂ with 4.1 F per nm²", "note": "F* + Zn(CH₃)₂ → CH₃* + ZnF(CH₃). It's on the prepared surface, which can rebuild to a lower form. Its own record lists a doubt.", "r²SCAN+rVV10": -0.42, "CCSD(T) on a cluster": -0.4, "HSE06-D3(BJ)": -0.44, "rev-vdW-DF2": -0.3, "RPBE": 0.33, "ωB97M-V": -0.4}, {"member": "fluorinated bixbyite In₂O₃(111), with 3.4 F per nm²", "note": "F* + Zn(CH₃)₂ → CH₃* + ZnF(CH₃). The gas is bound as an adduct, by its Zn to the surface's F. Its own record lists a doubt.", "HSE06-D3(BJ)": -0.93, "rev-vdW-DF2": -0.56, "RPBE": 0.39, "ωB97M-V": -0.87}, {"member": "fluorinated monoclinic HfO₂(-111), with 18.3 F per nm²", "note": "F* + Zn(CH₃)₂ → CH₃* + ZnF(CH₃). It's on the prepared surface, which can rebuild to a lower form. Its own record lists a doubt.", "r²SCAN+rVV10": -0.46, "HSE06-D3(BJ)": -0.51, "rev-vdW-DF2": -0.31, "RPBE": 0.35, "ωB97M-V": -0.46}, {"member": "fluorinated monoclinic ZrO₂(-111), with 18.0 F per nm²", "note": "F* + Zn(CH₃)₂ → CH₃* + ZnF(CH₃). It's on the prepared surface, which can rebuild to a lower form. Its own record lists a doubt.", "r²SCAN+rVV10": -0.46, "HSE06-D3(BJ)": -0.53, "rev-vdW-DF2": -0.32, "RPBE": 0.32, "ωB97M-V": -0.46}, {"member": "fluorinated wurtzite ZnO(10-10), with 11.9 F per nm²", "note": "F* + Zn(CH₃)₂ → CH₃* + ZnF(CH₃). The gas is bound as an adduct, by its Zn to the surface's F. It's on the prepared surface, which can rebuild to a lower form. Its own record lists a doubt. In the adsorbed complex, from which the barrier counts, a CH₃ bridges to Zn134, which has moved 1.9 Å from its site and let go of O118. ", "r²SCAN+rVV10": -0.94, "HSE06-D3(BJ)": -0.79, "rev-vdW-DF2": -0.66, "RPBE": 0.07}, {"member": "fluorinated α-Al₂O₃(0001), with 10.2 F per nm²", "note": "F* + Zn(CH₃)₂ → CH₃* + ZnF(CH₃). It's on the prepared surface, which can rebuild to a lower form. Its own record lists a doubt.", "r²SCAN+rVV10": -0.69, "HSE06-D3(BJ)": -0.67, "rev-vdW-DF2": -0.44, "RPBE": 0.23, "ωB97M-V": -0.64}, {"member": "fluorinated α-Al₂O₃(0001), with 15.3 F per nm²", "note": "F* + Zn(CH₃)₂ → CH₃* + ZnF(CH₃). Its own record lists a doubt.", "r²SCAN+rVV10": -0.3, "HSE06-D3(BJ)": -0.37, "rev-vdW-DF2": -0.24, "RPBE": 0.17, "ωB97M-V": -0.3}, {"member": "α-AlF₃(01-12) at its fivefold site", "note": "F* + Zn(CH₃)₂ → CH₃* + ZnF(CH₃). The gas is bound as an adduct, by its Zn to the surface's F.", "r²SCAN+rVV10": -1.16, "HSE06-D3(BJ)": -1.06, "rev-vdW-DF2": -0.86, "RPBE": -0.1, "ωB97M-V": -1.09}, {"member": "α-AlF₃(01-12) at its sixfold site", "note": "F* + Zn(CH₃)₂ → CH₃* + ZnF(CH₃). The gas is bound as an adduct, by its Zn to the surface's F. Its own record lists a doubt.", "r²SCAN+rVV10": -1.17, "HSE06-D3(BJ)": -1.07, "rev-vdW-DF2": -0.86, "RPBE": -0.1, "ωB97M-V": -1.09}, {"member": "α-AlF₃(01-12) with one added AlF₃ unit", "note": "F* + Zn(CH₃)₂ → CH₃* + ZnF(CH₃). The gas is bound as an adduct, by its Zn to the surface's F.", "r²SCAN+rVV10": -1.07, "HSE06-D3(BJ)": -0.92, "rev-vdW-DF2": -0.67, "RPBE": 0.36, "ωB97M-V": -0.96}, {"member": "α-cristobalite SiO₂(101) with 4.9 F per nm²", "note": "F* + Zn(CH₃)₂ → CH₃* + ZnF(CH₃).", "r²SCAN+rVV10": -0.37, "CCSD(T) on a cluster": -0.36, "HSE06-D3(BJ)": -0.37, "rev-vdW-DF2": -0.26, "RPBE": 0.28, "ωB97M-V": -0.36}, {"member": "β-ZrF₄(-111)", "note": "F* + Zn(CH₃)₂ → CH₃* + ZnF(CH₃).", "r²SCAN+rVV10": -0.54, "HSE06-D3(BJ)": -0.58, "rev-vdW-DF2": -0.39, "RPBE": 0.32, "ωB97M-V": -0.54}, {"member": "β-ZrF₄(100)", "note": "F* + Zn(CH₃)₂ → CH₃* + ZnF(CH₃). Its own record lists a doubt.", "r²SCAN+rVV10": -0.81, "rev-vdW-DF2": -0.53, "RPBE": 0.36, "ωB97M-V": -0.76}, {"member": "β-ZrF₄(100) with one added ZrF₄ unit", "note": "F* + Zn(CH₃)₂ → CH₃* + ZnF(CH₃). Its starting surface lies 0.1 eV above its lowest form. Its own record lists a doubt.", "r²SCAN+rVV10": -0.8, "HSE06-D3(BJ)": -0.74, "rev-vdW-DF2": -0.51, "RPBE": 0.41, "ωB97M-V": -0.73}]}, {"quantity": "the reaction energy, in eV", "methods_and_checks": [{"for": ["GaF₃(01-12) at its fivefold site", "HfF₄(100)", "InF₃(01-12)", "LaF₃(0001)", "MgF₂(110)", "ScF₃(100) at its fivefold site", "ZnF₂(110)", "amorphous AlOF", "amorphous Al₂O₃ with 7.2 F per nm²", "amorphous HfF₄", "amorphous HfO₂ with 6.7 F per nm²", "fluorinated bixbyite In₂O₃(111), with 3.4 F per nm²", "fluorinated monoclinic HfO₂(-111), with 18.3 F per nm²", "fluorinated monoclinic ZrO₂(-111), with 18.0 F per nm²", "fluorinated wurtzite ZnO(10-10), with 11.9 F per nm²", "fluorinated α-Al₂O₃(0001), with 10.2 F per nm²", "fluorinated α-Al₂O₃(0001), with 15.3 F per nm²", "fluorinated β-Ga₂O₃(010), with 11.6 F per nm²", "α-AlF₃(01-12) at its fivefold site", "α-AlF₃(01-12) at its sixfold site", "α-AlF₃(01-12) with one added AlF₃ unit", "β-ZrF₄(-111)", "β-ZrF₄(100)", "β-ZrF₄(100) with one added ZrF₄ unit"], "about": "A model of a step in thermal atomic layer etching. Materials and reagents are varied systematically, so this pair needn't be a known or workable etch. A star marks what is bound to the surface. Each gas is the one written molecule, though some would condense or form dimers, as those of Al and Ga do strongly. Plane-wave PAW DFT on slabs in the DFT code, with no zero-point terms. A learned potential proposed the structures, r²SCAN+rVV10 converged them, and any other method is a single point on those. This sort missed our check against the temperatures at which chlorosilanes begin to exchange Cl for F on fluoride powders, which tests only an order. Over 14 cases, the path's highest point over the free reagent in r²SCAN+rVV10 put 16 of 22 like pairs (73%) in the measured order, where the mark was 75% and chance gives 50%. No other reagent or sort of surface was tested. Si(CH₃)₄, which doesn't react, lay above SiCl₄ on 5 of the 5 fluorides that have both values, where the mark was 5 of 6. No single step's measured barrier was found. RPBE has no dispersion term, so can put a state that dispersion binds, as it does a large adsorbed molecule, far too high. The methods' agreement is therefore also counted without it. A search with twice the effort and another seed led DFT to a highest saddle or a product over 0.1 eV lower in 8 of 28 repeated cases (by up to 1.19 eV), and to another sort of outcome in 3. On bare oxides alone, it found a lower one in 4 of 7. "}, {"for": ["amorphous SiO₂ with 4.1 F per nm²", "α-cristobalite SiO₂(101) with 4.9 F per nm²"], "about": "A model of a step in thermal atomic layer etching. Materials and reagents are varied systematically, so this pair needn't be a known or workable etch. A star marks what is bound to the surface. Each gas is the one written molecule, though some would condense or form dimers, as those of Al and Ga do strongly. Plane-wave PAW DFT on slabs in the DFT code, with no zero-point terms. A learned potential proposed the structures, r²SCAN+rVV10 converged them, and any other method is a single point on those. This sort missed our check against the temperatures at which chlorosilanes begin to exchange Cl for F on fluoride powders, which tests only an order. Over 14 cases, the path's highest point over the free reagent in r²SCAN+rVV10 put 16 of 22 like pairs (73%) in the measured order, where the mark was 75% and chance gives 50%. No other reagent or sort of surface was tested. Si(CH₃)₄, which doesn't react, lay above SiCl₄ on 5 of the 5 fluorides that have both values, where the mark was 5 of 6. No single step's measured barrier was found. RPBE has no dispersion term, so can put a state that dispersion binds, as it does a large adsorbed molecule, far too high. The methods' agreement is therefore also counted without it. A value “on a cluster” is a hybrid's on the slab, corrected to the named method on a cluster that is cut from it, and so isn't independent of that hybrid's. A search with twice the effort and another seed led DFT to a highest saddle or a product over 0.1 eV lower in 8 of 28 repeated cases (by up to 1.19 eV), and to another sort of outcome in 3. On bare oxides alone, it found a lower one in 4 of 7. "}], "members": [{"member": "GaF₃(01-12) at its fivefold site", "note": "F* + Zn(CH₃)₂ → CH₃* + ZnF(CH₃). Its own record lists a doubt.", "r²SCAN+rVV10": 0.44, "HSE06-D3(BJ)": 0.43, "rev-vdW-DF2": 0.27, "RPBE": 0.46, "ωB97M-V": 0.41}, {"member": "HfF₄(100)", "note": "F* + Zn(CH₃)₂ → CH₃* + ZnF(CH₃). Its own record lists a doubt.", "r²SCAN+rVV10": 1.17, "HSE06-D3(BJ)": 1.12, "rev-vdW-DF2": 1.17, "RPBE": 1.26, "ωB97M-V": 1.15}, {"member": "InF₃(01-12)", "note": "F* + Zn(CH₃)₂ → CH₃* + ZnF(CH₃). The surface after is in the lowest form that was found with the ligand on that atom, and not the path's own. Its own record lists a doubt.", "r²SCAN+rVV10": 0.51, "rev-vdW-DF2": 0.22, "RPBE": 0.29, "HSE06-D3(BJ)": 0.39, "ωB97M-V": 0.49}, {"member": "LaF₃(0001)", "note": "F* + Zn(CH₃)₂ → CH₃* + ZnF(CH₃). Once the gas had left, the ligand moved to another atom.", "HSE06-D3(BJ)": 1.81, "rev-vdW-DF2": 1.83, "RPBE": 1.96, "ωB97M-V": 1.87}, {"member": "MgF₂(110)", "note": "F* + Zn(CH₃)₂ → CH₃* + ZnF(CH₃). Once the gas had left, the ligand moved to another atom. A first search with the ligand held on the reacting atom put it 0.5 eV higher in r²SCAN+rVV10. Its own record lists a doubt.", "r²SCAN+rVV10": 1.88, "HSE06-D3(BJ)": 1.82, "rev-vdW-DF2": 1.83, "RPBE": 1.88, "ωB97M-V": 1.87}, {"member": "ScF₃(100) at its fivefold site", "note": "F* + Zn(CH₃)₂ → CH₃* + ZnF(CH₃). The surface after is in the lowest form that was found with the ligand on that atom, and not the path's own. r²SCAN+rVV10 chose that product, and in RPBE the path's own is lower. Its own record lists a doubt.", "r²SCAN+rVV10": 1.62, "rev-vdW-DF2": 1.8, "RPBE": 2.37, "HSE06-D3(BJ)": 1.89, "ωB97M-V": 1.63}, {"member": "ZnF₂(110)", "note": "F* + Zn(CH₃)₂ → CH₃* + ZnF(CH₃). The surface after is in the lowest form that was found with the ligand on that atom, and not the path's own. In that form the metal atom has moved by 1.6 Å, and the value includes that.", "r²SCAN+rVV10": 1.02, "rev-vdW-DF2": 0.6, "RPBE": 0.28, "HSE06-D3(BJ)": 0.85, "ωB97M-V": 1.0}, {"member": "amorphous AlOF", "note": "F* + Zn(CH₃)₂ → CH₃* + ZnF(CH₃). The surfaces before and after are each in the lowest form that was found with the ligand on that atom, and not the path's own. Any moves count from a rebuilt surface, 0.21 eV below the prepared one in r²SCAN+rVV10, in which the Al atom has 4 F and 2 O as neighbours. An O and an F have also traded sites about 5 Å from that atom, which gives 0.05 eV of that gain. Its own record lists a doubt.", "r²SCAN+rVV10": 0.96, "rev-vdW-DF2": 0.87, "RPBE": 1.01, "HSE06-D3(BJ)": 0.88, "ωB97M-V": 0.91}, {"member": "amorphous Al₂O₃ with 7.2 F per nm²", "note": "F* + Zn(CH₃)₂ → CH₃* + ZnF(CH₃). It's on the prepared surface, which can rebuild to a lower form. The surface after is in the lowest form that was found with the ligand on that atom, and not the path's own. In that form the metal atom has moved by 2.9 Å, and the value includes that. Its own record lists a doubt.", "r²SCAN+rVV10": 0.65, "rev-vdW-DF2": 0.42, "RPBE": 0.25, "HSE06-D3(BJ)": 0.63, "ωB97M-V": 0.52}, {"member": "amorphous HfF₄", "note": "F* + Zn(CH₃)₂ → CH₃* + ZnF(CH₃). Its own record lists a doubt.", "r²SCAN+rVV10": 1.21, "HSE06-D3(BJ)": 1.11, "rev-vdW-DF2": 1.12, "RPBE": 1.08, "ωB97M-V": 1.19}, {"member": "amorphous HfO₂ with 6.7 F per nm²", "note": "F* + Zn(CH₃)₂ → CH₃* + ZnF(CH₃). The whole face can rebuild to a lower form. The surfaces before and after are each in the lowest form that was found with the ligand on that atom, and not the path's own. Any moves count from a rebuilt surface, 0.21 eV below the prepared one in r²SCAN+rVV10, in which the Hf atom has 5 F and 1 O as neighbours. An O and an F beside that atom have traded sites. Its own record lists a doubt.", "r²SCAN+rVV10": 1.21, "rev-vdW-DF2": 1.19, "RPBE": 1.24, "HSE06-D3(BJ)": 1.17, "ωB97M-V": 1.19}, {"member": "amorphous SiO₂ with 4.1 F per nm²", "note": "F* + Zn(CH₃)₂ → CH₃* + ZnF(CH₃). It's on the prepared surface, which can rebuild to a lower form. Its own record lists a doubt.", "r²SCAN+rVV10": 0.3, "CCSD(T) on a cluster": 0.38, "HSE06-D3(BJ)": 0.25, "rev-vdW-DF2": 0.2, "RPBE": 0.22, "ωB97M-V": 0.28}, {"member": "fluorinated bixbyite In₂O₃(111), with 3.4 F per nm²", "note": "F* + Zn(CH₃)₂ → CH₃* + ZnF(CH₃). Its own record lists a doubt.", "r²SCAN+rVV10": 0.91, "HSE06-D3(BJ)": 0.78, "rev-vdW-DF2": 0.76, "RPBE": 0.91, "ωB97M-V": 0.87}, {"member": "fluorinated monoclinic HfO₂(-111), with 18.3 F per nm²", "note": "F* + Zn(CH₃)₂ → CH₃* + ZnF(CH₃). It's on the prepared surface, which can rebuild to a lower form. Its own record lists a doubt.", "r²SCAN+rVV10": 1.23, "rev-vdW-DF2": 1.19, "RPBE": 1.33, "ωB97M-V": 1.18}, {"member": "fluorinated monoclinic ZrO₂(-111), with 18.0 F per nm²", "note": "F* + Zn(CH₃)₂ → CH₃* + ZnF(CH₃). It's on the prepared surface, which can rebuild to a lower form. Its own record lists a doubt.", "r²SCAN+rVV10": 1.19, "HSE06-D3(BJ)": 1.1, "rev-vdW-DF2": 1.17, "RPBE": 1.3, "ωB97M-V": 1.18}, {"member": "fluorinated wurtzite ZnO(10-10), with 11.9 F per nm²", "note": "F* + Zn(CH₃)₂ → CH₃* + ZnF(CH₃). It's on the prepared surface, which can rebuild to a lower form. The surface after is in the lowest form that was found with the ligand on that atom, and not the path's own. In that form the metal atom has moved by 4.5 Å, and the value includes that. In that form, 1 of the surface's own O has changed site. That state's energy includes this, on which the methods can differ much. Its own record lists a doubt.", "r²SCAN+rVV10": 0.11, "rev-vdW-DF2": 0.0, "RPBE": 0.0, "HSE06-D3(BJ)": 0.17}, {"member": "fluorinated α-Al₂O₃(0001), with 10.2 F per nm²", "note": "F* + Zn(CH₃)₂ → CH₃* + ZnF(CH₃). It's on the prepared surface, which can rebuild to a lower form. Its own record lists a doubt.", "r²SCAN+rVV10": 0.56, "HSE06-D3(BJ)": 0.5, "rev-vdW-DF2": 0.49, "RPBE": 0.54, "ωB97M-V": 0.53}, {"member": "fluorinated α-Al₂O₃(0001), with 15.3 F per nm²", "note": "F* + Zn(CH₃)₂ → CH₃* + ZnF(CH₃). The surface after is in the lowest form that was found with the ligand on that atom, and not the path's own. Its own record lists a doubt.", "r²SCAN+rVV10": 1.84, "rev-vdW-DF2": 1.73, "RPBE": 1.91, "HSE06-D3(BJ)": 1.72, "ωB97M-V": 1.8}, {"member": "fluorinated β-Ga₂O₃(010), with 11.6 F per nm²", "note": "F* + Zn(CH₃)₂ → CH₃* + ZnF(CH₃). It's on the prepared surface, which can rebuild to a lower form. The surface after is in the lowest form that was found with the ligand on that atom, and not the path's own. In that form, 3 of the surface's own F have gone to new sites, and that state's energy includes this, on which the methods can differ much. Its own record lists a doubt.", "r²SCAN+rVV10": -0.12, "rev-vdW-DF2": -0.37, "RPBE": -0.55, "HSE06-D3(BJ)": -0.38, "ωB97M-V": -0.11}, {"member": "α-AlF₃(01-12) at its fivefold site", "note": "F* + Zn(CH₃)₂ → CH₃* + ZnF(CH₃).", "r²SCAN+rVV10": 1.71, "HSE06-D3(BJ)": 1.69, "rev-vdW-DF2": 1.59, "RPBE": 1.72, "ωB97M-V": 1.67}, {"member": "α-AlF₃(01-12) at its sixfold site", "note": "F* + Zn(CH₃)₂ → CH₃* + ZnF(CH₃). Its own record lists a doubt.", "r²SCAN+rVV10": 0.99, "HSE06-D3(BJ)": 0.93, "rev-vdW-DF2": 0.88, "RPBE": 0.93, "ωB97M-V": 0.96}, {"member": "α-AlF₃(01-12) with one added AlF₃ unit", "note": "F* + Zn(CH₃)₂ → CH₃* + ZnF(CH₃).", "r²SCAN+rVV10": 0.69, "HSE06-D3(BJ)": 0.64, "rev-vdW-DF2": 0.59, "RPBE": 0.58, "ωB97M-V": 0.66}, {"member": "α-cristobalite SiO₂(101) with 4.9 F per nm²", "note": "F* + Zn(CH₃)₂ → CH₃* + ZnF(CH₃).", "r²SCAN+rVV10": 0.25, "CCSD(T) on a cluster": 0.33, "HSE06-D3(BJ)": 0.2, "rev-vdW-DF2": 0.15, "RPBE": 0.22, "ωB97M-V": 0.23}, {"member": "β-ZrF₄(-111)", "note": "F* + Zn(CH₃)₂ → CH₃* + ZnF(CH₃).", "r²SCAN+rVV10": 1.33, "HSE06-D3(BJ)": 1.31, "rev-vdW-DF2": 1.33, "RPBE": 1.4, "ωB97M-V": 1.33}, {"member": "β-ZrF₄(100)", "note": "F* + Zn(CH₃)₂ → CH₃* + ZnF(CH₃). Its own record lists a doubt.", "r²SCAN+rVV10": 1.24, "HSE06-D3(BJ)": 1.19, "rev-vdW-DF2": 1.26, "RPBE": 1.38, "ωB97M-V": 1.25}, {"member": "β-ZrF₄(100) with one added ZrF₄ unit", "note": "F* + Zn(CH₃)₂ → CH₃* + ZnF(CH₃). The surfaces before and after are each in the lowest form that was found with the ligand on that atom, and not the path's own. Any moves count from a rebuilt surface, 0.06 eV below the prepared one in r²SCAN+rVV10, in which the Zr atom has 6 F as neighbours. r²SCAN+rVV10 chose those forms, and in rev-vdW-DF2, RPBE and HSE06-D3(BJ) the path's own starting surface is lower. Its own record lists a doubt.", "r²SCAN+rVV10": 1.3, "rev-vdW-DF2": 1.11, "RPBE": 0.6, "HSE06-D3(BJ)": 1.07, "ωB97M-V": 1.34}]}]}